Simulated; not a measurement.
{"formula": "Ca6Fe7V3O24", "space_group": "I-43d", "property": "magnetic ground state among collinear orders", "method": {"name": "r²SCAN+U (U = 2.5 eV on Fe and 1 eV on V)", "program": "dft", "known_error": "On oxides and halides with a U in our tests, it told rightly whether a magnet has a net moment or is an antiferromagnet in 158 of 184, missed measured ordered moments by 0.3 μB on average, and gave an order to 10 of 11 that really have none. Its competing phases and elements may have used any of our builds. Put on one zero, their energies agreed within 0.13 meV per atom in nine of ten, but about one magnetic run in fifty ended in another state."}, "notes": ["The moments are spins alone, and a site's is that within a sphere whose radius is about 0.4 of its atom's shortest bond.", "A label such as Fe1 counts that element's sites, in the structure's order.", "In our tests on oxides, the gap in r²SCAN with a U missed measured ones by 0.5 eV on average, and was about as often too wide as too narrow."], "caution": "Some of these results are doubtful; see the notes after them.", "values": {"magnetic_order": "ferrimagnetic", "kind_of_order_is_decided_in_this_method": true, "net_moment_μB_per_formula_unit": 5.0, "magnetisation_T": 0.12, "site_moments_μB": {"Fe1": -3.69, "Fe2": 3.86, "V": 0.05, "O2": 0.03}, "list_of_orders": [{"order": "the ground state's order (spins opposed in all of the Fe1–Fe2 pairs at 3.43 Å and none of the Fe2–Fe2 pairs at 5.41 Å)", "energy_meV_per_magnetic_atom": -206}, {"order": "spins opposed in 7/8 of the Fe1–Fe2 pairs at 3.43 Å and 1/4 of the Fe2–Fe2 pairs at 5.41 Å", "energy_meV_per_magnetic_atom": -181}, {"order": "spins opposed in 5/6 of the Fe1–Fe2 pairs at 3.43 Å and 1/4 of the Fe2–Fe2 pairs at 5.41 Å", "energy_meV_per_magnetic_atom": -175}, {"order": "parallel spins", "energy_meV_per_magnetic_atom": 0}]}, "measured": ["Measured on Ca3Fe2(Fe1.5V1.5)O12 (alloy, garnet, Ia-3d): saturation moment per atom 0.115 μB (ceramic, extrapolated to 0 K)."], "structure": {"cell": {"a": 12.463}, "sites": [["Ca", "24d", 0.1248, 0, 0.25], ["Fe", "12a", 0.375, 0, 0.25], ["Fe", "16c", 0.2368, 0.2368, 0.2368], ["V", "12b", 0.875, 0, 0.25], ["O", "48e", 0.0268, 0.0602, 0.6543], ["O", "48e", 0.04, 0.4579, 0.1497]], "relaxed_in": "r²SCAN+U (U = 2.5 eV on Fe and 1 eV on V)", "starting_structure": "a calculated one from the Materials Project"}, "ground_state": {"method": "r²SCAN+U", "program": "dft", "energy_above_hull_meV_per_atom": 0}, "notes_on_the_results": {"notes": ["By their coarse meshes of k-points, the list's energies can be several meV off.", "Spins are opposed in all of the Fe1–Fe2 pairs at 3.42 Å.", "This is the lowest state found from 39 collinear starts. The list's distances and energies, per Fe, are from rougher runs with fewer k-points, on the structure relaxed from parallel spins. With the two compared states relaxed and with the full k-points, this state lies 222 meV per Fe below parallel spins. The list leaves out further states, from −174 up."]}}